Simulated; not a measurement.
{"formula": "Na2AcIrH8", "space_group": "P-3m1", "property": "band gap", "method": {"name": "HSE06, without phonons or spin–orbit coupling, but for the values that name the coupling", "program": "dft", "known_error": "In our tests on nine compounds of Pd, Pt or Ir without moments, none an oxide, fluoride or chloride, HSE06 missed the measured gap by 0.3 eV on average, either way."}, "notes": ["If this gap lies between the filled and the empty d levels of Ir, excitations within that shell can absorb light far below it.", "The change that spin–orbit coupling makes to the gap is from HSE06 made self-consistent with it."], "structure": {"cell": {"a": 4.902, "c": 6.625}, "sites": [["Na", "2d", "1/3", "2/3", 0.3785], ["Ac", "1a", 0, 0, 0], ["Ir", "1b", 0, 0, 0.5], ["H", "2d", "1/3", "2/3", 0.0344], ["H", "6i", 0.1569, 0.8431, 0.651]], "relaxed_in": "r²SCAN", "starting_structure": "a calculated one from the Alexandria database"}, "values": {"band_gap_eV": 3.28, "gap_type": "indirect", "valence_top_at": "A", "conduction_bottom_at": "M", "least_direct_gap_eV": 3.72, "least_direct_gap_at": "A", "band_gap_with_spin_orbit_eV": 3.3, "least_direct_gap_with_spin_orbit_eV": 3.64}, "ground_state": {"method": "r²SCAN", "program": "dft", "energy_above_hull_meV_per_atom": 31, "band_gap_eV": 2.75, "band_gap_with_spin_orbit_eV": 2.77, "magnetic_order": "none"}, "run_times": {"this_property": ["HSE06 single point with band energies, 2 runs (12 atoms): 8 s (36 k-points, bands at 1 k-point) and 31 s (100 k-points, bands at 2 k-points) on 16 vCPUs (Intel Xeon).", "HSE06+SOC single point with band energies (12 atoms, 36 k-points, bands at 1 k-point): 2.3 min on 32 vCPUs (Intel Xeon).", "Together these used 85 vCPU-minutes."]}}